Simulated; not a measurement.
{"formula": "CaOsSi", "space_group": "P4/nmm", "property": "orbital make-up of the electronic states", "method": {"name": "r²SCAN, with Löwdin's projections of the states", "program": "our DFT code", "known_error": "In our tests on 61 crystals, our DFT code and VASP agreed within 0.05 eV on a centre and 1 point on a share nine times in ten, but another choice of orbitals often changes a share by 10 to 60% of itself, and typically moves a centre by 0.1 eV, or by 0.3 for an early metal's d and 0.7 for a metal's p."}, "notes": ["Our DFT code projects the states on free atoms' orbitals, made orthogonal by Löwdin's method, and our own script averages over energy, so counts and shares are approximate.", "A shell's centre is the mean energy of the middle 80% of its filled states, over all its element's atoms, and its marks are the means around their 10% and 90% points. Its count includes its share of the bonds, so a formally empty shell has one too.", "Energies are from the Fermi level, and states are counted down to −12 eV, or −17 for Si 3p. A shell may have gaps between its marks, so its centre is a mean and needn't be a level. Weight in a distant band can pull a mark far out, and the centre too.", "Densities of states are of both spins, and are converged to about 5%, except beside narrow peaks and in dips. Those at the Fermi level are averaged over about 0.1 eV, so beside a steep edge they take in its tail.", "The rest of the states lies in shells that aren't named, such as most elements' outer s, or in no orbital, as between the atoms. Most metals' empty p shells aren't projected on, so their neighbours' counts and shares take in part of that weight.", "The empty d shell of Ca is projected on for the shares, and not for the counts.", "The d shell of Ca is wide enough to take in part of the neighbours' states, so its weight at the Fermi level can be too high.", "These states are calculated without spin–orbit coupling, which would split Os 5d."], "values": {"filled_shells": {"Os 5d": {"electrons_per_atom": 7.5, "centre_eV": -2.53, "lower_mark_eV": -5.3, "upper_mark_eV": -0.7}, "Si 3p": {"electrons_per_atom": 3.2, "centre_eV": -3.42, "lower_mark_eV": -5.4, "upper_mark_eV": -0.9}}, "states_at_the_fermi_level_per_eV_per_atom": 0.38, "mean_states_per_eV_per_atom_in_ranges_from_the_fermi_level": {"−1.5 to 0 eV": 0.81, "−0.3 to 0 eV": 0.42, "0 to 0.3 eV": 0.29, "0 to 1.5 eV": 0.43}, "shares_at_the_fermi_level_percent": {"Os 5d": 54, "Si 3p": 20, "Ca 3d": 15, "the rest": 11}, "states_at_the_fermi_level_per_eV_per_atom_of_its_element": {"Ca 3d": 0.17, "Os 5d": 0.6, "Si 3p": 0.22}}, "structure": {"origin_choice": 2, "cell": {"a": 4.243, "c": 6.746}, "sites": [["Ca", "2c", 0.25, 0.25, 0.3207], ["Os", "2a", 0.75, 0.25, 0], ["Si", "2c", 0.25, 0.25, 0.8306]], "relaxed_in": "r²SCAN", "starting_structure": "a calculated one from the Open Quantum Materials Database"}, "ground_state": {"method": "r²SCAN", "program": "our DFT code", "energy_above_hull_meV_per_atom": 0, "magnetic_order": "none"}, "notes_on_the_results": {"notes": ["Within 1.5 eV of the Fermi level the density of states, per eV and atom and averaged over about 0.1 eV, is highest (1.37) at −0.85 eV. It stays above half of that from −1.08 to −0.53 eV. Within 1.5 eV of the Fermi level it is lowest (0.26) at +0.20 eV."]}, "run_times": {"this_property": ["Our DFT code, r²SCAN single point with density of states, 2 runs (6 atoms, 486 k-points, 2,560-point k-mesh for the density of states): 48 to 58 s each on 4 vCPUs (Intel Xeon).", "Of these, the runs added for the analysis of the shells (methods run: r²SCAN) used 3.2 vCPU-minutes.", "Of these, the runs added for the analysis of the Fermi level (methods run: r²SCAN) used 3.9 vCPU-minutes.", "A calculation may also rest on runs that weren't added for it."]}}